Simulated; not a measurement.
{"formula": "TlSmS2", "space_group": "R-3m", "property": "electronic permittivity and Born charges", "method": {"name": "HSE06 perturbation theory, with the ions held, on the structure from r²SCAN+rVV10", "program": "our DFT code", "known_error": "In our tests of HSE06 on 19 crystals without moments, the electronic permittivity was typically 2% from the measured one, and at worst 35% too low, but no tested crystal had 4f in the core."}, "notes": ["The indices and the reflectance, at normal incidence, hold well below the gap and above the vibrations, and the polarisability is by Clausius and Mossotti's relation. A single permittivity is a mean over directions, and the single index and the reflectance follow from the mean electronic permittivity. The principal indices are listed lowest first, and the birefringence is their spread.", "Tensors have x along a and y in the plane of a and b, and a Born tensor is that of the atom at its site's listed position, with a row for each direction of the field.", "The structure's stability wasn't tested in HSE06.", "The values leave out spin–orbit coupling.", "The remaining notes are on the crystal's structure and ground state.", "Sm is calculated as trivalent, with its 4f electrons held in the core, so their moment and levels are left out. Its PAW file is pslibrary's, regenerated with an added f projector that was set by agreement with VASP.", "Sm's empty 4f level may really lie below the conduction band, and narrow the gap.", "The gap in r²SCAN+rVV10 is typically 20 to 30% too narrow, by our tests.", "The ground state's values with spin–orbit coupling are our DFT code's without it, plus the changes that VASP finds in r²SCAN, since our DFT code can't add it with our PAW files that hold 4f electrons in the core."], "caution": "Some of these results are doubtful; see the notes after them.", "values": {"electronic_permittivity": 6.39, "refractive_index": 2.53, "principal_refractive_indices": [2.5, 2.5, 2.581], "birefringence": 0.081, "reflectance_below_the_gap": 0.187, "electronic_polarisability_Å3_per_formula_unit": 16.5, "electronic_permittivity_tensor": [[6.25, 0, 0], [0, 6.25, 0], [0, 0, 6.66]], "born_charges_e": [{"site": "Tl", "mean": 2.11, "tensor": [[1.67, 0, 0], [0, 1.67, 0], [0, 0, 2.99]]}, {"site": "Sm", "mean": 3.83, "tensor": [[4.27, 0, 0], [0, 4.27, 0], [0, 0, 2.96]]}, {"site": "S", "mean": -2.97}]}, "structure": {"cell": {"a": 4.081, "c": 22.326}, "sites": [["Tl", "3a", 0, 0, 0], ["Sm", "3b", 0, 0, 0.5], ["S", "6c", 0, 0, 0.2349]], "relaxed_in": "r²SCAN+rVV10", "starting_structure": "a calculated one from the Materials Project"}, "ground_state": {"method": "r²SCAN+rVV10", "program": "our DFT code", "energy_above_hull_meV_per_atom": 0, "magnetic_order_without_4f_moments": "none"}, "notes_on_the_results": {"notes": ["The field's k-mesh was a little too coarse. So HSE06's response is corrected by two thirds of the change that r²SCAN shows from that mesh to a converged one, since HSE06's electronic permittivity changed by about that share in our tests. Uncorrected, the mean electronic permittivity is 6.18."]}, "run_times": {"this_property": ["Our DFT code, HSE06 single point (4 atoms, 49 k-points): 15 s on 16 vCPUs (AMD EPYC).", "Our DFT code, HSE06 DFPT permittivity and Born charges with their ground state (4 atoms, 49 k-points): 1.9 min on 16 vCPUs (AMD EPYC).", "Our DFT code, r²SCAN DFPT permittivity and Born charges with their ground state, 2 runs (4 atoms): 27 s (49 k-points) and 3.8 min (196 k-points, 256-point k-mesh for the field's response in a reduced basis, 1,920-point k-mesh for the sum of the electric susceptibility) on 4 vCPUs.", "Together these used 51 vCPU-minutes."]}}